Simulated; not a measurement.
{"formula": "Y3Sb2As", "space_group": "P-3m1", "property": "orbital make-up of the electronic states", "method": {"name": "r²SCAN+rVV10, with Löwdin's projections of the states", "program": "our DFT code", "known_error": "In our tests on 61 crystals, our DFT code and VASP agreed within 0.05 eV on a centre and 1 point on a share nine times in ten, but another choice of orbitals often changes a share by 10 to 60% of itself, and typically moves a centre by 0.1 eV, or by 0.3 for an early metal's d and 0.7 for a metal's p."}, "notes": ["Our DFT code projects the states on free atoms' orbitals, made orthogonal by Löwdin's method, and our own script averages over energy, so counts and shares are approximate.", "A shell's centre is the mean energy of the middle 80% of its filled states, over all its element's atoms, and its marks are the means around their 10% and 90% points. Its count includes its share of the bonds, so a formally empty shell has one too.", "Energies are from the Fermi level, and states are counted down to −17 eV. A shell may have gaps between its marks, so its centre is a mean and needn't be a level. Weight in a distant band can pull a mark far out, and the centre too.", "Densities of states are of both spins, and are converged to about 5%, except beside narrow peaks and in dips. Those at the Fermi level are averaged over about 0.1 eV, so beside a steep edge they take in its tail.", "The rest of the states lies in shells that aren't named, such as most elements' outer s, or in no orbital, as between the atoms. Most metals' empty p shells aren't projected on, so their neighbours' counts and shares take in part of that weight.", "The d shell of Y is wide enough to take in part of the neighbours' states, so its weight in the filled states and at the Fermi level can be too high.", "These states are calculated without spin–orbit coupling, which would split Sb 5p."], "structure": {"cell": {"a": 4.267, "c": 10.558}, "sites": [["Y", "1a", 0, 0, 0], ["Y", "2d", "1/3", "2/3", 0.3475], ["Sb", "2d", "1/3", "2/3", 0.8272], ["As", "1b", 0, 0, 0.5]], "relaxed_in": "r²SCAN+rVV10", "starting_structure": "a calculated one from the Open Quantum Materials Database"}, "values": {"filled_shells": {"Y 4d": {"electrons_per_atom": 2.0, "centre_eV": null, "lower_mark_eV": null, "upper_mark_eV": -1.1}, "Sb 5s": {"electrons_per_atom": 1.5, "centre_eV": -9.06, "lower_mark_eV": -9.6, "upper_mark_eV": -8.2}, "Sb 5p": {"electrons_per_atom": 3.9, "centre_eV": -2.17, "lower_mark_eV": -3.6, "upper_mark_eV": -1.0}, "As 4s": {"electrons_per_atom": 1.5, "centre_eV": -10.65, "lower_mark_eV": -11.0, "upper_mark_eV": -10.0}, "As 4p": {"electrons_per_atom": 4.0, "centre_eV": -2.58, "lower_mark_eV": -3.8, "upper_mark_eV": -1.5}}, "states_at_the_fermi_level_per_eV_per_atom": 0.11, "mean_states_per_eV_per_atom_in_ranges_from_the_fermi_level": {"−1.5 to 0 eV": 0.4, "−0.3 to 0 eV": 0.11, "0 to 0.3 eV": 0.12, "0 to 1.5 eV": 0.25}, "shares_at_the_fermi_level_percent": {"Y 4d": 58, "Sb 5p": 31, "As 4p": 9, "the rest": 3}, "states_at_the_fermi_level_per_eV_per_atom_of_its_element": {"Y 4d": 0.13, "Sb 5s": 0.0, "Sb 5p": 0.11, "As 4s": 0.0, "As 4p": 0.058}}, "ground_state": {"method": "r²SCAN+rVV10", "program": "our DFT code", "energy_above_hull_meV_per_atom": 19, "magnetic_order": "none"}, "notes_on_the_results": {"notes": ["Part of Y 4d lies far down, among the s bands, which pull its lower mark down to −8.0 eV, and can pull its centre too, which comes out at −2.64 eV, so neither is given as a value.", "Within 1.5 eV of the Fermi level the density of states, per eV and atom and averaged over about 0.1 eV, is highest (1.06) at the lower end of that range. Within 1.5 eV of the Fermi level it is lowest (0.11) at −0.10 eV."]}, "run_times": {"this_property": ["Our DFT code, r²SCAN+rVV10 single point with density of states (6 atoms, 400 k-points, 2,268-point k-mesh for the density of states): 16 s on 16 vCPUs (AMD EPYC)."]}}